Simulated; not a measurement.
{"material": "Al0.75Sc0.25N with Ga on 16.7% of the cation sites, as a (0001) film at -3% biaxial strain", "series": ["Al0.75Sc0.25N with 8 X on cation sites, in a cell of 48 formula units, as a film at -3% strain: the element X changes", "Al0.75Sc0.25N with n Ga on cation sites, in a cell of 48 formula units, as a film at -3% strain: the number n changes", "Al0.75Sc0.25N with 8 Ga on cation sites, in a cell of 48 formula units, as a film: the strain changes"], "method": "Plane-wave PAW DFT in our DFT code, with static nuclei, in a neutral periodic cell of 48 formula units, Al28Sc12Ga8N48. Structures were searched with the learned potential PET-MAD, which also proposed the steps, and relaxed on r²SCAN+rVV10's forces at the k-point (¼, ¼, ¼). Values in r²SCAN, PBEsol and LDA are each relaxed again in that functional, on its own lattice, and HSE06's are single points on the r²SCAN+rVV10 structures. Energies, gaps and charges are taken on four k-points that include Γ, after a search for lower electronic states, which also tries spin in the main method, and in the others if the gap is narrow. A gap is between the last filled and the first empty level there, a defect's included. The smooth cutoff is centred at 570 eV, or 510 eV in HSE06. The film is a bulk cell with no surfaces, whose plane is held at this strain from the same composition's stress-free wurtzite phase (positive is tensile). Its height is free. The cations are in one fixed quasi-random arrangement. Coordinations are Hoppe's effective ones, with their weighted bond lengths. The dopants' and vacancies' sites aren't searched again in the reversed state, so it can differ in energy. Uniform reversal is a climbing elastic band on which the columns of atoms along c are held in step. The atoms are otherwise free. A barrier is its top over the starting state. That top wasn't tested for a second unstable direction, so a lower way may lie beside it. The polarisation is half the charge that a reversal moves along c, by Berry phases. Those phases, and the images' and the reversed state's energies, are at (¼, ¼, ¼). The steepest slope is the field along c at which the band's own path would run downhill throughout. Nothing is relaxed in a field, so it only estimates the intrinsic coercive field. Real films switch by nuclei and moving walls, at lower fields. The free path holds no atoms, and its barrier depends on the cell's size. It was searched with PET-MAD, on which its way between the saddles rests. The other methods have only the saddle that is highest in the main one.", "known_errors": ["The checks against measurements give mean differences, for r²SCAN+rVV10 unless another method is named. Our marks were set beforehand. A value's is in brackets, and changes between compositions or stresses have to be within 50% of their size, with 80% going the right way.", "The polarisation, against the remanent one of AlScN, AlBN, AlYN, AlGdN, GaScN and ZnMgO films: 7% off on 15 values (mark 10%); the changes are 37% off; 6 of 6 go the right way. This met our marks.", "The steepest slope of a uniform reversal's energy against its polarisation, in stress-free cells, against alloy films' coercive fields: 4.0 times as large on 9 values (mark 50%). This missed our marks. In clamped AlScN it's 6 times. Films switch by nuclei and moving walls.", "That slope's relative changes, against those of coercive fields: the changes are 39% off; 12 of 14 go the right way. This met our marks.", "Barriers have no measured values. Other dopants weren't checked, nor the effects of vacancies.", "VASP's r²SCAN+rVV10 differs by 1% on 6 barriers (of 228 meV per formula unit on average).", "In undoped crystals, on 24 barriers (of 409 meV per formula unit on average), the differences from the RPA are 3% for r²SCAN+rVV10, 4% for r²SCAN, 8% for PBEsol, 4% for LDA and 2% for HSE06.", "The free path is searched twice, the second time harder, and the lower sound one is kept. ", "Our DFT code warns that the Berry phases' mesh is coarse, but 2×2×4 k-points changed 7 polarisations by 0.2% at most.", "Another quasi-random arrangement of the dopants changed 12 uniform barriers by 4% on average, and 19 meV per formula unit at most."], "starting_state": {"r²SCAN+rVV10": {"a_A": 3.131, "c_A": 5.19, "c_over_a": 1.658, "mean_u": 0.3761, "least_and_most_buckling_of_a_column_A": [0.47, 0.73], "volume_per_cation_site_A3": 22.03, "by_element": {"Al": {"coordination": 4.0, "bond_A": 1.877, "bader_charge_e": 2.5}, "Ga": {"coordination": 4.0, "bond_A": 1.934, "bader_charge_e": 1.65}, "Sc": {"coordination": 4.0, "bond_A": 2.047, "bader_charge_e": 1.87}, "N": {"coordination": 3.8, "bond_A": 1.915, "bader_charge_e": -2.2}}, "mean_stress_in_the_plane_GPa": -11.6}, "gap_eV": {"r²SCAN+rVV10": 3.93, "HSE06": 4.84}}, "uniform_reversal": {"by the layered hexagonal structure": {"motion": "Each buckled layer flattens, and buckles the other way.", "barrier_meV_per_formula_unit": {"r²SCAN+rVV10": 572.1, "r²SCAN": 569.0, "PBEsol": 531.1, "LDA": 545.1, "HSE06": 566.9}, "polarisation_uC_per_cm2": {"r²SCAN+rVV10": 135.6, "r²SCAN": 135.2, "PBEsol": 135.2, "LDA": 137.4}, "steepest_slope_as_a_field_there_and_back_MV_per_cm": {"r²SCAN+rVV10": [43.2, 43.7], "r²SCAN": [45.8, 46.4], "PBEsol": [39.7, 40.1], "LDA": [41.0, 41.5]}, "reversed_state's_energy_meV_per_formula_unit": {"r²SCAN+rVV10": 4.7, "r²SCAN": 4.6, "PBEsol": 3.8, "LDA": 4.0}, "r²SCAN+rVV10": {"anions'_mean_travel_against_the_cations_A": 1.288, "effective_charge_of_an_anion_over_that_travel_e": -2.9, "images": {"charge_switched_uC_per_cm2": [0.0, 4.1, 14.0, 33.8, 62.6, 97.2, 136.7, 175.8, 209.7, 238.1, 257.6, 267.2, 271.2], "energy_meV_per_formula_unit": [0.0, 13.0, 61.2, 166.2, 334.5, 499.1, 571.7, 499.7, 335.1, 166.1, 63.2, 17.1, 4.7], "largest_force_left_eV_per_A": 0.03}}, "top": {"r²SCAN+rVV10": {"a_A": 3.131, "c_A": 4.835, "c_over_a": 1.544, "mean_u": 0.5011, "least_and_most_buckling_of_a_column_A": [-0.01, 0.0], "volume_per_cation_site_A3": 20.52, "by_element": {"Al": {"coordination": 3.1, "bond_A": 1.772, "bader_charge_e": 2.51}, "Ga": {"coordination": 3.0, "bond_A": 1.798, "bader_charge_e": 1.69}, "Sc": {"coordination": 3.8, "bond_A": 1.986, "bader_charge_e": 1.85}, "N": {"coordination": 3.1, "bond_A": 1.81, "bader_charge_e": -2.21}}, "mean_stress_in_the_plane_GPa": -45.8}, "gap_eV": {"r²SCAN+rVV10": 2.66, "HSE06": 3.45}}}}, "lowest_free_path_found": {"search": "PET-MAD relaxed 10 paths, towards 1 reversed state. The one that was kept, by its r²SCAN+rVV10 top, began as the route by the layered hexagonal structure, taken by single columns. It has 20 high summits in PET-MAD, of which r²SCAN+rVV10 refined 2.", "barrier_meV_per_formula_unit": {"r²SCAN+rVV10": 94.5, "r²SCAN": 90.6, "PBEsol": 89.6, "LDA": 93.8, "HSE06": 89.4}, "r²SCAN+rVV10": {"barrier_eV_per_cell": 4.54, "barrier_over_the_lowest_uniform_one": 0.17, "columns_at_the_top": {"under a fifth of the way": 4, "on their way": 1, "over four fifths of the way": 19}}, "top": {"r²SCAN+rVV10": {"a_A": 3.131, "c_A": 5.255, "c_over_a": 1.678, "mean_u": 0.5785, "least_and_most_buckling_of_a_column_A": [-0.77, 0.71], "volume_per_cation_site_A3": 22.3, "by_element": {"Al": {"coordination": 3.9, "bond_A": 1.868, "bader_charge_e": 2.5}, "Ga": {"coordination": 3.8, "bond_A": 1.915, "bader_charge_e": 1.66}, "Sc": {"coordination": 4.0, "bond_A": 2.041, "bader_charge_e": 1.87}, "N": {"coordination": 3.8, "bond_A": 1.905, "bader_charge_e": -2.2}}, "mean_stress_in_the_plane_GPa": -13.9}, "gap_eV": {"r²SCAN+rVV10": 3.61, "HSE06": 4.41}}}, "changes": {"from": "Al0.75Sc0.25N with Ga on 16.7% of the cation sites, as a (0001) film at 0% biaxial strain", "the barrier to uniform reversal by the layered hexagonal structure, in meV per formula unit": {"r²SCAN+rVV10": 240.6, "r²SCAN": 230.0, "PBEsol": 238.0, "LDA": 249.9, "HSE06": 235.1, "methods_agree_on_the_sign": "yes"}, "the barrier on the lowest free path found, in meV per formula unit": {"r²SCAN+rVV10": 13.5, "r²SCAN": 13.6, "PBEsol": 11.7, "LDA": 12.5, "HSE06": 13.6, "methods_agree_on_the_sign": "yes"}, "the polarisation that reverses by the layered hexagonal structure, in μC/cm²": {"r²SCAN+rVV10": 16.4, "r²SCAN": 15.9, "PBEsol": 16.8, "LDA": 17.6, "methods_agree_on_the_sign": "yes"}}, "r²SCAN+rVV10_structure_at_the_top_by_the_layered_hexagonal_structure": {"cell_A": [[9.392, 0.0, 0.0], [0.0, 10.845, 0.0], [0.0, 0.0, 9.67]], "fractional_positions": {"Al": "0.9983 0.0124 0.9941; 0.1527 0.2566 0.9525; 0.0019 0.1681 0.2335; 0.1674 0.4092 0.2307; 0.9967 0.9988 0.4425; 0.9868 0.1646 0.7004; 0.0019 0.4954 0.9783; 0.1676 0.9243 0.2146; 0.9936 0.5031 0.4603; 0.1590 0.7518 0.4692; 0.9928 0.6678 0.7346; 0.1584 0.9215 0.7241; 0.3286 0.1731 0.2136; 0.4988 0.4048 0.2262; 0.5073 0.2457 0.4786; 0.3293 0.4947 0.9654; 0.5013 0.7380 0.9551; 0.4998 0.9245 0.2206; 0.5039 0.7491 0.4833; 0.5074 0.9158 0.7163; 0.8383 0.2511 0.9896; 0.6647 0.1604 0.1989; 0.8268 0.2486 0.4466; 0.6761 0.1604 0.7415; 0.8352 0.7492 0.9780; 0.8361 0.9201 0.2144; 0.6735 0.4989 0.4648; 0.8425 0.9206 0.7228", "Ga": "0.1580 0.2480 0.4816; 0.1550 0.4189 0.7035; 0.0042 0.6702 0.2068; 0.6731 0.0007 0.4708; 0.8406 0.4109 0.7154; 0.6745 0.5043 0.9706; 0.8359 0.7495 0.4628; 0.6808 0.6727 0.7148", "Sc": "0.1590 0.7541 0.9692; 0.3360 0.0030 0.9688; 0.5008 0.2557 0.9665; 0.3338 0.9980 0.4683; 0.3259 0.1684 0.7200; 0.5133 0.4174 0.7142; 0.3318 0.6617 0.2188; 0.3341 0.4941 0.4688; 0.3268 0.6704 0.7169; 0.6732 0.9878 0.9672; 0.8344 0.4168 0.2211; 0.6631 0.6717 0.2233", "N": "0.9999 0.0050 0.2244; 0.1634 0.2470 0.2160; 0.9909 0.1627 0.4619; 0.1481 0.4126 0.4562; 0.0007 0.0052 0.7134; 0.1402 0.2546 0.7199; 0.9962 0.1716 0.9732; 0.1662 0.4175 0.9792; 0.0163 0.5060 0.2164; 0.1626 0.7619 0.2051; 0.0012 0.6643 0.4836; 0.1533 0.9121 0.4502; 0.9961 0.5056 0.7230; 0.1480 0.7606 0.7340; 0.9855 0.6547 0.9585; 0.1563 0.9309 0.9897; 0.3360 0.0085 0.2228; 0.4992 0.2429 0.2073; 0.3353 0.1803 0.4845; 0.5184 0.4067 0.4850; 0.3320 0.9851 0.7163; 0.5152 0.2388 0.7374; 0.3158 0.1796 0.9505; 0.5019 0.4336 0.9561; 0.3358 0.4797 0.2357; 0.4919 0.7672 0.2321; 0.3293 0.6795 0.4723; 0.5139 0.9119 0.4913; 0.3249 0.4919 0.7003; 0.5125 0.7501 0.7073; 0.3391 0.6567 0.9652; 0.4979 0.8967 0.9468; 0.6668 0.9962 0.2057; 0.8307 0.2358 0.2259; 0.6659 0.1647 0.4599; 0.8365 0.4137 0.4527; 0.6755 0.9974 0.7335; 0.8283 0.2473 0.7112; 0.6809 0.1673 0.9811; 0.8367 0.4138 0.9848; 0.6507 0.4933 0.2373; 0.8441 0.7581 0.2102; 0.6667 0.6650 0.4566; 0.8366 0.9162 0.4575; 0.6889 0.5098 0.6999; 0.8392 0.7603 0.7312; 0.6691 0.6706 0.9826; 0.8560 0.9097 0.9809"}}, "run_times": ["one route's r²SCAN+rVV10 relaxations and elastic bands in our DFT code, with starts and steps from PET-MAD (96 atoms): 1,014 s on 8 vCPUs (AMD EPYC).", "a search for paths with PET-MAD, and its r²SCAN+rVV10 saddles in our DFT code, 2 runs (96 atoms): 1,825 to 4,680 s each on 16 vCPUs (Intel Xeon).", "r²SCAN+rVV10 single points in our DFT code, with a search for lower electronic states and Bader charges (96 atoms): 566 s on 8 vCPUs (Intel Xeon).", "the phases, bands and saddle relaxed again in r²SCAN, in our DFT code, with steps from PET-MAD (96 atoms): 921 s on 8 vCPUs (Intel Xeon).", "r²SCAN single points in our DFT code, with a search for lower electronic states (96 atoms): 189 s on 8 vCPUs (AMD EPYC).", "the phases, bands and saddle relaxed again in PBEsol, in our DFT code, with steps from PET-MAD (96 atoms): 582 s on 8 vCPUs (Intel Xeon).", "PBEsol single points in our DFT code, with a search for lower electronic states (96 atoms): 55 s on 8 vCPUs (Intel Xeon).", "the phases, bands and saddle relaxed again in LDA, in our DFT code, with steps from PET-MAD (96 atoms): 882 s on 8 vCPUs (AMD EPYC).", "LDA single points in our DFT code, with a search for lower electronic states (96 atoms): 84 s on 8 vCPUs (Intel Xeon).", "HSE06 single points in our DFT code, with a search for lower electronic states (96 atoms): 27 s on one H100.", "r²SCAN+rVV10 single points in our DFT code, with a search for lower electronic states and Berry phases (96 atoms): 727 s on 8 vCPUs (Intel Xeon).", "r²SCAN single points in our DFT code, with a search for lower electronic states and Berry phases (96 atoms): 1,250 s on 8 vCPUs (Intel Xeon).", "PBEsol single points in our DFT code, with a search for lower electronic states and Berry phases (96 atoms): 99 s on 8 vCPUs (AMD EPYC).", "LDA single points in our DFT code, with a search for lower electronic states and Berry phases (96 atoms): 124 s on 8 vCPUs (AMD EPYC)."]}